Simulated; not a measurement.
{"formula": "Sr2HfTcO6", "space_group": "Fm-3m", "property": "band gap", "method": {"name": "HSE06, without phonons or spin–orbit coupling", "program": "dft", "known_error": "In our one test on a magnet of a 4d or 5d metal HSE06's gap was about 2 eV wider than the measured one, and in 44 magnetic insulators of 3d metals it missed by 0.7 eV on average."}, "notes": ["Whether the gap is direct is judged in the zone of the magnetic cell, which is twice as large as the crystal's primitive cell and folds its bands.", "The remaining notes are on the crystal's structure and ground state.", "r²SCAN can choose the wrong magnetic order, or give one to a crystal that really has none."], "structure": {"cell": {"a": 8.082}, "sites": [["Sr", "8c", 0.25, 0.25, 0.25], ["Hf", "4a", 0, 0, 0], ["Tc", "4b", 0.5, 0.5, 0.5], ["O", "24e", 0.2536, 0, 0]], "relaxed_in": "r²SCAN", "starting_structure": "a calculated one from the Alexandria database"}, "values": {"band_gap_eV": 2.22, "gap_type": "indirect", "least_direct_gap_eV": 2.65, "band_gap_with_spin_orbit_eV": null}, "ground_state": {"method": "r²SCAN", "program": "dft", "energy_above_hull_meV_per_atom": 20, "band_gap_eV": 0.98, "band_gap_with_spin_orbit_eV": 0.98, "magnetic_order": "antiferromagnetic"}, "notes_on_the_results": {"notes": ["HSE06 with spin–orbit coupling isn't set up here for magnets. The change that the coupling makes in r²SCAN would leave a gap of 2.22 eV, but what it does to this partly filled shell there needn't hold in HSE06."]}, "run_times": {"this_property": ["HSE06 single point with band energies (20 atoms, 32 k-points, bands at 1 k-point, spin-polarised): 33 s on 16 vCPUs (Intel Xeon)."]}}